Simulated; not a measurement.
{"formula": "CeO2", "space_group": "Fm-3m", "property": "the optical frequencies, with the atoms that move in each", "method": {"name": "lattice dynamics at Γ, starting from the crystal as relaxed in BLYP", "program": "our DFT code", "run_in": "BLYP", "as_run": ["Our DFT code calculated the vibrations at Γ by perturbation theory in BLYP, for the relaxed crystal."], "in_general": "The harmonic frequencies at the zone centre of the primitive cell are calculated in the ground state's own method and magnetic order, for a metal or an insulator. They leave out the longitudinal shift, anharmonicity and the rest of the zone, so they can't show that a crystal is stable. Against 15 or more crystals' measurements, r²SCAN's and HSE06's highest frequency was typically 2 or 3% off, more if soft. Our DFT code gives the force constants, or VASP the forces on displaced atoms, from which our own scripts take them. The scripts impose the crystal's symmetry and the acoustic sum rule, and find the modes."}, "notes": ["Our DFT code calculated the vibrations at Γ by perturbation theory in BLYP, for the relaxed crystal."], "values": {"lowest_optical_vibration_at_Γ_in_cm⁻¹": 241, "highest_vibration_at_Γ_without_the_longitudinal_shift_in_cm⁻¹": 408}, "structure": {"cell": {"a": 5.536}, "sites": [["Ce", "4a", 0, 0, 0], ["O", "8c", 0.25, 0.25, 0.25]], "relaxed_in": "BLYP", "starting_structure": "a measured one from the Crystallography Open Database"}, "notes_on_the_results": {"notes": ["Optical vibrations at Γ in cm⁻¹, each with the element that has the largest share of its kinetic energy: 241 (×3, 81% O), 408 (×3, 100% O). In a polar crystal these are the transverse frequencies.", "Each element's frequency in cm⁻¹, if one of its atoms moved in every primitive cell, all in step, with the other atoms held, as a root mean square over sites and directions: Ce 104 and O 327. That leaves out the forces between an atom and its own copies, the nearest 3.9 Å away, so an atom that moved alone could be far faster. The root mean square of all the frequencies at Γ, with the three acoustic ones as zero, is 274 cm⁻¹."]}, "run_times": {"this_calculation": ["Our DFT code, BLYP DFPT Γ-point phonons with their ground state (3 atoms, 7×7×7 k-mesh): 6 s on 4 vCPUs (Intel Xeon)."]}}